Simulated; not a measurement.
{"formula": "La6Ti3O5Se9", "space_group": "C2/m", "property": "band gap", "method": {"name": "HSE06, without phonons or spin–orbit coupling", "program": "dft", "known_error": "In our tests on seven magnetic oxides of Ti or V, HSE06's gap was 0.9 to 2.2 eV wider than the measured one."}, "notes": ["The least direct gap is taken within one spin.", "HSE06's band edges were sought on its k-mesh, at points where the ground state's bands lie at or near their edges, and where its own levels pointed to a narrower gap. So a place that symmetry doesn't fix is usually taken from those bands, and is only rough.", "HSE06 can hold up moments and open a false gap in a compound that is really a metal, as many with one d electron or a mixed valence are.", "Coordinates of k are in the reciprocal axes of the conventional cell.", "The remaining notes are on the crystal's structure and ground state.", "Without a U, r²SCAN can turn an insulating sulfide or selenide with moments into a metal, as r²SCAN did GaV₄S₈ in our tests, though most such metals had no gap in HSE06 either.", "r²SCAN can give a metal moments that are too large, or that the real one lacks, and can choose the wrong order."], "structure": {"cell": {"a": 44.347, "b": 3.981, "c": 11.156, "beta": 96.85}, "sites": [["La", "4i", 0.0371, 0, 0.7451], ["La", "4i", 0.1375, 0, 0.6555], ["La", "4i", 0.2883, 0, 0.9937], ["La", "4i", 0.289, 0, 0.541], ["La", "4i", 0.3879, 0, 0.9831], ["La", "4i", 0.4597, 0, 0.7478], ["Ti", "2a", 0, 0, 0], ["Ti", "2d", 0, 0.5, 0.5], ["Ti", "4i", 0.1423, 0, 0.3465], ["Ti", "4i", 0.2307, 0, 0.7402], ["O", "4i", 0.0126, 0, 0.1723], ["O", "4i", 0.1726, 0, 0.4666], ["O", "4i", 0.2324, 0, 0.9176], ["O", "4i", 0.2346, 0, 0.5705], ["O", "4i", 0.4887, 0, 0.3293], ["Se", "4i", 0.0401, 0, 0.4737], ["Se", "4i", 0.0909, 0, 0.1893], ["Se", "4i", 0.1559, 0, 0.9411], ["Se", "4i", 0.2283, 0, 0.2353], ["Se", "4i", 0.3099, 0, 0.2828], ["Se", "4i", 0.3368, 0, 0.7725], ["Se", "4i", 0.3858, 0, 0.5469], ["Se", "4i", 0.4071, 0, 0.2504], ["Se", "4i", 0.4602, 0, 0.0289]], "relaxed_in": "r²SCAN", "starting_structure": "a calculated one from the Materials Project"}, "values": {"band_gap_eV": 0.33, "gap_type": "indirect", "valence_top_at": "near k = (0.5, 0.3, −0.5)", "conduction_bottom_at": "Γ", "least_direct_gap_eV": 0.9, "least_direct_gap_at": "near k = (0.67, 0.08, −0.33)", "sizes_of_the_largest_moments_within_atomic_spheres_μB": {"Ti": 0.64}}, "ground_state": {"method": "r²SCAN", "program": "dft", "energy_above_hull_meV_per_atom": 9, "band_gap_eV": 0.0, "magnetic_order": "ferrimagnetic", "kind_of_order_is_decided_in_this_method": false}, "notes_on_the_results": {"notes": ["Both edges belong to the majority spin.", "The remaining notes are on the crystal's structure and ground state.", "The magnetic order is undecided, since a search that included doubled cells couldn't be completed, and an order in one may lie lower. Within the cell too, the lowest states are too close to rank with confidence."]}, "run_times": {"this_property": ["HSE06 single point with band energies, 3 runs (46 atoms, 10 k-points, spin-polarised): from 2.9 min (bands at 3 k-points) to 3.4 min (bands at 7 k-points) on 32 vCPUs (AMD EPYC), summing to 9.4 min.", "PBEsol+U single point, 2 runs (46 atoms, 10 k-points, spin-polarised): 23 to 29 s each on 16 vCPUs (AMD EPYC).", "PBEsol+U search for the lowest filling of the orbitals (46 atoms, 10 k-points, spin-polarised, light settings): 3.9 min on 16 vCPUs (AMD EPYC).", "Together these used 6.3 vCPU-hours."]}}